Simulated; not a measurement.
{"formula": "BaPdF4", "space_group": "I4/mcm", "property": "orbital make-up of the electronic states", "method": {"name": "r²SCAN, with Löwdin's projections of the states", "program": "our DFT code", "known_error": "In our tests on 61 crystals, our DFT code and VASP agreed within 0.05 eV on a centre and 1 point on a share nine times in ten, but another choice of orbitals often changes a share by 10 to 60% of itself, and typically moves a centre by 0.1 eV, or by 0.3 for an early metal's d and 0.7 for a metal's p."}, "notes": ["Our DFT code projects the states on free atoms' orbitals, made orthogonal by Löwdin's method, and our own script averages over energy, so counts and shares are approximate.", "A shell's centre is the mean energy of the middle 80% of its filled states, over all its element's atoms, and its marks are the means around their 10% and 90% points. Its count includes its share of the bonds, so a formally empty shell has one too.", "What a shell has below the lowest energy that is counted, as in the 2s bands of N, O and F, is left out, so its count can be short.", "Energies are from the valence-band top, and states are counted down to −12 eV, or −17 for Ba 5p. A shell may have gaps between its marks, so its centre is a mean and needn't be a level. Weight in a distant band can pull a mark far out, and the centre too.", "The shares of the highest filled and the lowest empty state are means over any states that are degenerate with them. Those within 0.3 eV can differ, since a flatter band nearby can outweigh that state.", "The rest of the states lies in shells that aren't named, such as most elements' outer s, or in no orbital, as between the atoms. Most metals' empty p shells aren't projected on, so their neighbours' counts and shares take in part of that weight.", "The empty d shell of Ba is projected on for the shares, and not for the counts.", "The d shell of Ba is wide enough to take in part of the neighbours' states, so its weight in the filled states can be too high.", "These states are calculated without spin–orbit coupling, which would split Ba 5p.", "The remaining notes are on the crystal's structure and ground state.", "In our tests on compounds of Rh, Ir, Pd, Pt or Au with oxygen or a halogen, the gap in r²SCAN was typically 30 to 50% narrower than HSE06's, which may itself be too wide."], "structure": {"cell": {"a": 6.182, "c": 10.875}, "sites": [["Ba", "4a", 0, 0, 0.25], ["Pd", "4d", 0, 0.5, 0], ["F", "16l", 0.1611, 0.6611, 0.128]], "relaxed_in": "r²SCAN", "starting_structure": "a calculated one from the Materials Project"}, "values": {"filled_shells": {"Ba 5p": {"electrons_per_atom": 5.9, "centre_eV": -10.81, "lower_mark_eV": -10.9, "upper_mark_eV": -9.3}, "Pd 4d": {"electrons_per_atom": 8.4, "centre_eV": -1.18, "lower_mark_eV": -5.2, "upper_mark_eV": -0.1}, "F 2p": {"electrons_per_atom": 5.7, "centre_eV": -4.03, "lower_mark_eV": -5.5, "upper_mark_eV": -2.4}}, "shares_within_0.3_eV_of_the_valence_band_top_percent": {"Pd 4d": 78, "F 2p": 14, "Ba 5d": 1, "the rest": 8}, "shares_within_0.3_eV_of_the_conduction_band_bottom_percent": {"Pd 4d": 63, "F 2p": 29, "Ba 5d": 2, "the rest": 6}, "shares_of_the_highest_filled_state_percent": {"Pd 4d": 75, "F 2p": 19, "the rest": 7}, "shares_of_the_lowest_empty_state_percent": {"Pd 4d": 63, "F 2p": 24, "Ba 5d": 6, "the rest": 7}}, "ground_state": {"method": "r²SCAN", "program": "our DFT code", "energy_above_hull_meV_per_atom": 0, "magnetic_order": "none"}, "notes_on_the_results": {"notes": ["The highest energy at which Ba 5p holds most of the states is −10.63 eV, and the next band begins 4.50 eV above that."]}, "run_times": {"this_property": ["Our DFT code, r²SCAN single point with density of states, 2 runs (12 atoms, 5×5×5 k-mesh, 11×11×11 k-mesh for the density of states): 20 to 26 s each on 16 vCPUs (Intel Xeon).", "Of these, the runs added for the analysis of the shells used 5.3 vCPU-minutes.", "Of these, the runs added for the analysis of the band edges used 6.9 vCPU-minutes."]}}